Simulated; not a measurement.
{"property": "binding energies and charge levels of a defect pair", "host": "bixbyite In₂O₃", "formula": "In2O3", "space_group": "Ia-3", "defect": "Ti on a site of In next to an interstitial H", "symbol": "Ti_In–H_i", "method": "The defects' values and the gaps are calculated by DFT, and not measured. The main ones are the hybrid HSE06's, with PBE0's and r²SCAN's beside them where those were obtained. The program is the DFT code, a plane-wave PAW code, at 420 eV, with one mean-value k-point in each supercell. In every functional the cell is held at r²SCAN's lattice, and the host's sites and the distances between them are r²SCAN's. At each charge r²SCAN relaxed many starts in the small cell (sites, bonds made or broken, spins and random moves), and the best of those in the main cell. HSE06 then relaxed the best few at the charges that might be stable, with further starts where a carrier might settle on one atom. PBE0, whose gap is wider, relaxed HSE06's lowest states again. Charged cells have Kumagai and Oba's correction (Phys. Rev. B 89, 195205), by our own code, with the static permittivity. Band edges are the perfect crystal's in the same functional, a hybrid's from a coarse mesh plus r²SCAN's change to a fine one, and they aren't shifted to the measured gap. As a check of the size, r²SCAN's lowest structures were relaxed again in the large cell. There is no spin–orbit coupling, dispersion term or vibrational energy. Each run's spin is collinear and fixed. Open shells with no net spin were tried only on dangling bonds in a covalent crystal, or where some moments had turned over by themselves. Holes on separate anions were mostly tried only with parallel spins, so their net spin is undecided.", "known_error": "Against 60 measured levels of pairs, most of them in Si and none a deep one in an oxide, this method's HSE06 missed by 0.09 eV on average and by at most 0.42, so close levels or spins may be in the wrong order, and 14 of the 60 came out metastable or at or beyond a band's edge. Against 18 measured binding energies HSE06 missed by 0.21 eV on average and by at most 0.74, nearly always binding too strongly. Other functionals' values weren't checked against measurements. Levels in wide-gap oxides and nitrides are probably less sure, since they move with the share of exact exchange. The large cell moved about 95% of r²SCAN's levels and bindings by 0.09 eV or less, though it tends to move a layered host's further. Searching 61 defects again, with three times the random moves, found a lower state in HSE06 for 5 of them, by 0.2 to 0.5 eV, and at 7 of 183 stable charges.", "definitions": "The two parts are nearest neighbours of their kinds of site, and an interstitial lies beside its partner or on an atom beside it. A binding energy is the separate parts' energy less the pair's, so it's positive where they attract. At a fixed charge the parts share it in the cheapest way that their counted states allow, which may leave a hole (h⁺) or an electron (e⁻) to the crystal. At a given Fermi level each has its own stable charge, and electrons come and go at that level. A neutral defect is the lowest of its neutral state and its charged ones with their carriers given to the crystal, at the band's edge or self-trapped. Each charge has the lowest sites, shape and spin that were found for it, so a level may join states on unlike sites. Levels are thermodynamic. Stable charges, structures and unlabelled values are HSE06's. A level at or just beyond an edge is of a localised state, and may lie inside the real gap, above all where HSE06's is too narrow. Another functional's values are for the same charges, from its own valence band, and may lie outside its own gap. They're left out where no such state was obtained in it, or its lowest isn't counted. A state isn't counted if a carrier has over 30% of its weight spread on the far half of the atoms, so shallow, hydrogen-like levels are missing, and such a donor or acceptor shows as charged across the gap. Nor is one in which the host breaks down at an extreme charge, by joining its anions with more holes than the parts bring or by further atoms leaving their sites, though most that have a milder charge's shape do count, as do most pairs with v_O at +2. Such states weren't searched in full. A state's energy is its cell's less the perfect cell's, with its electrons exchanged at the valence band's top and no reservoir for its atoms. Its nearest atoms are in Å from its middle. An atom's moment is the spin in its share of the cell, which can be a neighbour's dangling bond's. A small v is a vacancy.", "notes_with_values_in_HSE06_unless_they_name_another_method": ["Some of these results are doubtful; see the notes after them."], "band_gap_eV": {"HSE06": 2.6, "PBE0": 3.3, "r2SCAN": 1.66}, "binding_energies": {"at_fixed_charge": [{"reaction": "Ti_In(+1) + H_i(+1) → Ti_In–H_i(+2)", "binding_eV": {"HSE06": -0.24, "PBE0": -0.24, "r2SCAN": -0.26, "r2SCAN_in_the_large_cell": -0.27}}], "by_fermi_level_in_HSE06": [{"fermi_level": "the host's own trapped hole's", "reaction": "Ti_In(+1) + H_i(+1) → Ti_In–H_i(+2)", "doubt": "Undecided, since in HSE06 it would move by -0.7 eV with the rearranged states that aren't counted.", "binding_eV": {"HSE06": -0.24}}, {"fermi_level": "mid-gap", "reaction": "Ti_In(+1) + H_i(+1) → Ti_In–H_i(+2)", "binding_eV": {"HSE06": -0.24}}, {"fermi_level": "the conduction band's bottom", "reaction": "Ti_In(+1) + H_i(+1) → Ti_In–H_i(+2)", "binding_eV": {"HSE06": -0.24}}], "between_neutral_defects_in_HSE06": {"binding_eV": {"HSE06": -0.24}, "with_their_carriers_in_the_crystal": ["Ti_In–H_i(+2)", "Ti_In(+1)", "H_i(+1)"]}}, "stable_charges_in_HSE06": [2], "charge_transition_levels": [], "parts_alone": {"Ti_In": {"stable_charges_in_HSE06": [1], "charge_transition_levels": []}, "H_i": {"stable_charges_in_HSE06": [1], "charge_transition_levels": []}}, "states": [{"method": "HSE06", "charge": 2, "stable_for_fermi_levels_eV": [0.0, 2.6], "net_spin_μB": 0, "structure": "One H lies between the sites, with 1 O at 0.98 Å. One Ti lies on a 6-fold site of In, with 5 O at 1.81 to 2.15 Å. Those two atoms are 3.80 Å apart.", "energy_eV": {"HSE06": 3077.573}, "of_which_Kumagai_Oba_correction_eV": 0.505, "nearest_atoms": ["H -1.09 -1.23 0.95", "Ti 1.09 1.23 -0.95", "O -0.49 -0.57 0.55", "O -2.20 -2.49 0.34", "O 2.42 2.04 -1.87", "O 2.27 0.24 0.17", "O 0.34 -0.07 -2.13", "O 0.31 2.26 0.51", "O -0.20 2.55 -2.05", "In -1.27 -1.42 -1.32", "O 0.16 -2.58 2.65", "O -2.65 -0.20 2.64", "In -1.23 1.20 1.73", "In 1.35 -1.07 1.75", "In -1.26 -3.96 1.69", "O 0.12 0.19 3.09", "In -3.81 -1.74 1.69", "In -1.25 -1.39 3.89"], "next_state_found": {"method": "HSE06", "higher_by_eV": {"HSE06": 0.03}, "net_spin_μB": 0, "structure": "One H lies between the sites, with 1 O at 0.98 Å. One Ti lies on a 6-fold site of In, with 6 O at 1.87 to 2.18 Å. Those two atoms are 2.50 Å apart."}}], "search": {"charges_tried": [0, 1, 2, 3, 4], "r2SCAN_relaxations_in_the_small_cell": 310, "r2SCAN_relaxations_in_the_main_cell": 23, "HSE06_relaxations": 6}, "host_crystal": {"lattice": "relaxed in r²SCAN", "primitive_cell_Å": ["5.0785 5.0785 5.0785", "5.0785 -5.0785 -5.0785", "-5.0785 5.0785 -5.0785"], "atoms_Å": ["In 0.0000 0.0000 0.0000", "In 0.0000 5.0785 0.0000", "In 0.0000 0.0000 -5.0785", "In 5.0785 0.0000 0.0000", "In -2.1945 5.0785 -2.5393", "In 7.2731 0.0000 -2.5393", "In 2.1945 0.0000 -2.5393", "In 2.8840 5.0785 -2.5393", "In 2.5393 2.8840 0.0000", "In 2.5393 2.1945 -5.0785", "In 7.6178 2.1945 0.0000", "In -2.5393 2.8840 -5.0785", "In 0.0000 2.5393 -7.2731", "In 5.0785 2.5393 2.1945", "In 5.0785 2.5393 -2.8840", "In 0.0000 2.5393 -2.1945", "O 0.9685 1.4232 -3.7361", "O 4.1100 3.6553 -1.3424", "O -0.9685 3.6553 -3.7361", "O 6.0471 1.4232 -1.3424", "O 0.9685 8.7339 -1.3424", "O 4.1100 -3.6553 -3.7361", "O -0.9685 6.5017 -1.3424", "O 6.0471 -1.4232 -3.7361", "O 1.3424 6.0471 -3.6553", "O 3.7361 -0.9685 -1.4232", "O 1.3424 4.1100 -1.4232", "O 3.7361 0.9685 -3.6553", "O 3.7361 6.0471 3.6553", "O 1.3424 -0.9685 -8.7339", "O 3.7361 4.1100 1.4232", "O 1.3424 0.9685 -6.5017", "O 1.4232 6.4210 0.9685", "O 3.6553 -1.3424 -6.0471", "O 3.6553 6.4210 -0.9685", "O 1.4232 -1.3424 -4.1100", "O 3.6553 3.7361 -4.1100", "O 1.4232 1.3424 -0.9685", "O 1.4232 3.7361 -6.0471", "O 3.6553 1.3424 0.9685"], "static_permittivity_in_r2SCAN_xx_yy_zz": [10.5, 10.5, 10.5], "supercells": {"small": {"atoms": 80, "nearest_image_Å": 10.2}, "main": {"atoms": 160, "nearest_image_Å": 14.4, "matrix": [[-1, 1, 0], [-1, -1, -2], [-1, -2, -1]], "k_point": [-0.02, 0.52, -0.25]}, "large": {"atoms": 320, "nearest_image_Å": 17.6}}}, "notes_on_the_results": {"notes_with_values_in_HSE06_unless_they_name_another_method": ["Ti_In(+3) has a state in which atoms of the host have joined or left their sites to take the further holes, which isn't counted. It would lie under the less positive charges for a Fermi level below 0.45 eV.", "In HSE06 the host traps a hole by itself, 0.11 eV from the band's edge, so a further one that a defect holds no more than 0.05 eV deeper isn't counted."]}, "run_times": ["search of many r²SCAN relaxations, four at a time, in the small cell, 9 runs (80 to 81 atoms): 511 to 1,621 s each on 16 vCPUs (AMD EPYC).", "r²SCAN relaxation, in the main cell, 24 runs: 64 to 334 s each on 8 vCPUs (AMD EPYC).", "HSE06 band edges, in the primitive cell (40 atoms): 15 s on 32 vCPUs (AMD EPYC).", "r²SCAN band edges, in the primitive cell, 2 runs (40 atoms): 7 to 12 s each on 32 vCPUs (AMD EPYC).", "HSE06 relaxation, in the main cell, 7 runs: 6 to 16 s each on one H100.", "r²SCAN relaxation, in the large cell: 54 s on 32 vCPUs (AMD EPYC).", "r²SCAN relaxation, in the large cell, 2 runs: 7 to 18 s each on one H100.", "PBE0 relaxation, in the main cell, 3 runs: 7 to 10 s each on one H100.", "PBE0 band edges, in the primitive cell (40 atoms): 12 s on 32 vCPUs (AMD EPYC)."]}